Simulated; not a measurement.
{"formula": "SrVO2(SeO3)F", "space_group": "Pbca", "property": "point defect", "of": {"defect": "Li on Sr's site"}, "method": {"name": "HSE06 supercell at one k-point, with the atoms held where r²SCAN left them after a search in PBEsol, and corrected for its size", "program": "VASP 6.6.1, with our DFT code for the band gap and the permittivities, and pydefect 0.10.1 for the correction"}, "notes": ["Charges from +1 to −1 were calculated, in a supercell of 144 atoms whose images lie 12.7 Å apart. There, at one mean-value k-point, away from Γ, VASP relaxed nine defect structures with PBEsol, and then, with r²SCAN, the best at each charge that the defect held. A relaxation stops, often at its first step in the second functional, once it is predicted to gain under 4 meV more in the first or 8 meV in the second, and that gain is counted. One that runs out of steps may have up to 50 meV left. The size correction (after Kumagai and Oba) uses a static permittivity of 7.0 to 12.9 by axis.", "This Li has no valence electron left to give once the defect's charge is −1, so at +1 the further holes are on the host's atoms. Only the nearest neighbours are listed, so longer bonds may be left out.", "In such a compound of V, HSE06's gap may be too wide as well as too narrow, and the levels' depths err with it.", "The remaining notes are on the crystal's structure and ground state.", "In our tests on thirteen oxides of pentavalent V, the gap in r²SCAN was from 13% narrower than the measured one to 30% wider, and more often wider."], "caution": "Some of these results are doubtful; see the notes after them.", "structure": {"cell": {"a": 8.033, "b": 12.888, "c": 9.806}, "sites": [["Sr", "8c", 0.136, 0.1792, 0.2341], ["V", "8c", 0.0862, 0.5962, 0.9511], ["Se", "8c", 0.1707, 0.5915, 0.5542], ["O", "8c", 0.0484, 0.0158, 0.373], ["O", "8c", 0.1284, 0.6122, 0.391], ["O", "8c", 0.1363, 0.1545, 0.5692], ["O", "8c", 0.1859, 0.6684, 0.8428], ["O", "8c", 0.2288, 0.0387, 0.0575], ["F", "8c", 0.0982, 0.7011, 0.1061]], "relaxed_in": "r²SCAN", "starting_structure": "a measured one from the Crystallography Open Database"}, "values": {"host_band_gap_eV": 4.49, "stable_charges": [1, -1], "transition_levels": [{"charges": "+1/-1", "above_valence_band_eV": 1.3, "below_conduction_band_eV": 3.19}]}, "ground_state": {"method": "r²SCAN", "program": "our DFT code", "energy_above_hull_meV_per_atom": 0, "magnetic_order": "none"}, "notes_on_the_results": {"notes": ["VASP then ran HSE06 on four of the defect's structures and on the perfect cell, with the atoms held. Those are the states that were stable in r²SCAN or might become so, and the hybrid hasn't tested any other charge. The valence-band top is the perfect cell's highest level, moved by r²SCAN's step from its k-point to the true top, and the gap of 4.5 eV is HSE06's by our DFT code.", "As the Fermi level rises through the gap, the defect's charge goes from +1 to −1. (+1/−1) lies 1.30 eV above the valence-band top and 3.19 eV below the conduction-band bottom. It takes more than one electron at once (negative U), and there the charge 0 lies 0.23 eV higher.", "Counting from the valence-band top, the study from r²SCAN's energies, in the same gap, has (+1/−1) at 1.24 eV.", "At a charge of −1, it has 3 O at 2.04 Å and 1 F at 2.37 Å, where Sr had 2 F at 2.46 to 2.49 Å and 6 O at 2.59 to 2.68 Å (of which 3 O are now 2.84 to 3.50 Å away and 1 F is now 2.96 Å away), and lies 0.9 Å off the site. At a charge of +1, it has 1 F at 2.04 Å and 3 O at 2.10 to 2.20 Å, where Sr had 2 F at 2.46 to 2.49 Å and 6 O at 2.59 to 2.68 Å (of which 3 O are now 3.20 to 4.52 Å away and 1 F is now 3.18 Å away), and lies 0.9 Å off the site, and one O atom has moved 1.4 Å away from the defect's site.", "At a charge of +1, HSE06 leaves a force of 1.3 eV/Å, net of any in the perfect cell, on an atom, so that state might gain up to some tenths of an eV by relaxing."], "on_the_method": {"known_error": "Only two deep acceptors' levels were checked, which were 0.06 and 0.13 eV deeper than measured."}}, "run_times": {"this_property": ["Our DFT code, r²SCAN single point (72 atoms, 12 k-points): 19 s on 16 vCPUs (AMD EPYC).", "Our DFT code, HSE06 single point with band energies (72 atoms, 4 k-points, bands at 1 k-point): 4.0 min on 32 vCPUs (AMD EPYC).", "Our DFT code, r²SCAN single point with band energies (72 atoms, 24 k-points, bands at 4 k-points): 27 s on 16 vCPUs (AMD EPYC).", "Our DFT code, r²SCAN DFPT Γ-point phonons, permittivity and Born charges with their ground state (72 atoms, 12 k-points, further k-points of its own for the field's response): 7.2 min on 16 vCPUs (AMD EPYC).", "pydefect, finite-size charge corrections, 20 runs: 2 to 6 s each on 4 vCPUs, summing to 75 s.", "Its runs, timed or not, include those on the perfect crystal, and the semilocal search for the defect's structures."]}}